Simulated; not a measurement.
{"material": "amorphous SiO₂/largely crystalline HfO₂ with an oxide layer of 75% Al and 25% W", "family": "dipole layers between amorphous silica and largely crystalline hafnia", "design": {"dopant": "W", "codopant": "Al", "share": 75}, "added_cations_1e14_per_cm2": {"Al": 5.44, "W": 1.81}, "method": "Learned potentials made this structure. NEP89 quenched the two films, and PET-MAD relaxed them, and then, with every mass set to 25 u, melted the middle of the stack at 5000 K, held it at 3200 K for 4.5 ps, cooled it to 1400 K in 9 ps and then to 100 K, and relaxed it. r²SCAN at 500 eV (PAW, Γ point, dipole correction) then relaxed it for up to 12 steps, towards 0.12 eV/Å. Atoms tagged 0 stayed where the potentials put them, and those tagged 2 moved as one body. The undoped stacks' and crystalline oxides' values were calculated beforehand in the DFT code, with the same PAW files. A threshold shift is the vacuum step of a blank, which is the same stack with a layer of HfO₂, less this stack's.", "check_against_measurements": "This method missed its check: for six elements, differences between mean shifts were 0.32 V off, where 0.25 was allowed and predicting no change gives 0.44. That supports a large change's direction, and not its size. The other quantities are unchecked. Measured with Al alone, in other stacks: +40 mV for each 10¹⁴/cm² (Suarez-Segovia et al., IEEE Electron Device Letters), and +0.12 V for 0.56 nm of its oxide (Zheng et al., IEEE Transactions on Electron Devices, 2022). No measured shift was compared for W.", "limits": "There is no silicon channel, gate metal or fixed charge, and the layer was put at the interface by hand. The potentials have no explicit long-range electrostatics. PET-MAD's energies favour large dipoles more than r²SCAN's do, so it probably exaggerates differences between layers. The slab's free faces can set its gap. The melt's height is fixed by an assumed volume for each oxide, which the added thickness mostly repeats.", "note": "This is one small glass. Its step scatters from glass to glass by 0.6 to 1.2 V, depending on the layer, so only the mean of many is a prediction. A state's shares are as the DFT code divides it among the atoms, and another division would give other shares.", "zero_of_the_shifts": "The blank only adds HfO₂ to HfO₂, which should shift nothing, yet its vacuum step lies 0.26 ± 0.05 V from that of the stack with no layer, for an unknown cause. So the zero of these shifts is unsure by about that much, and those from the blank were mostly more negative than the measured ones.", "threshold_shift_of_all_cells_V": {"mean": 0.065, "standard_error": 0.077, "cells": 125, "mean_from_the_stack_with_no_layer": 0.329}, "r2SCAN": {"vacuum_step_hafnia_less_silica_eV": -2.251, "slab_gap_eV": 3.152, "highest_filled_state_shares": {"Si": 0.02, "O": 0.95, "Hf": 0.0, "Al": 0.03, "W": 0.0}, "lowest_empty_state_shares": {"Si": 0.01, "O": 0.41, "Hf": 0.04, "Al": 0.0, "W": 0.53}, "threshold_shift_V": 0.723, "largest_force_left_eV_per_angstrom": 0.206, "dopants": {"Al": {"effective_coordination_number": 3.66, "oxygen_bond_angstrom": 1.763, "share_of_its_oxygens_on_Si": 0.41, "share_of_its_oxygens_on_Hf": 0.5}, "W": {"effective_coordination_number": 4.19, "oxygen_bond_angstrom": 1.798, "share_of_its_oxygens_on_Si": 0.33, "share_of_its_oxygens_on_Hf": 0.33}}, "Si_O_Si_bridges": 42, "oxygens_on_one_Si": 12, "O_O_bonds": 0}, "structure_from_the_learned_potentials": {"cell_angstrom": [10.5, 10.5, 29.0], "elements": "Si O O O O O O O O O Si O Si O O Si Si Si O O O O Si O O O O O Si O O Si O O O Si Si O O O O O O O O Si O Si O O Si Si Si O Si Si Si Si O O Si O O Si O O O Si O O Si O O O Hf Hf Hf O O Hf Hf O O O O Hf O O O Hf O O Hf O O O Hf O O Hf Hf Hf O Hf O O O O Hf O Hf O O O Hf Hf O O O O Hf O Hf O Hf O O O O Hf O O O O O O O Hf O O O O Hf Hf O O O Al O O O O W O O Al Al O O O Al O Al Al O O W", "tags": "10111111100010110000100100100100111111000100100010111111100011001100011121121111111122221112121212122121122122222111212221212212122211211121122211111111111111111111111", "positions_angstrom": [[6.862, 4.25, 11.342], [1.604, 3.578, 8.574], [9.069, 1.574, 9.564], [6.477, 3.052, 12.417], [8.95, 5.524, 13.836], [8.096, 9.654, 9.72], [6.853, 0.511, 13.765], [5.842, 4.499, 10.12], [5.501, 9.088, 10.273], [5.848, 6.997, 8.936], [1.526, 3.075, 7.04], [8.261, 9.441, 5.309], [9.221, 2.512, 10.851], [1.726, 1.472, 6.975], [9.589, 7.003, 11.835], [9.899, 6.834, 10.218], [8.939, 3.014, 5.955], [4.393, 4.19, 6.982], [9.164, 0.213, 7.432], [5.529, 4.785, 5.924], [8.756, 1.761, 12.237], [5.599, 0.946, 6.138], [9.341, 0.075, 5.815], [2.001, 9.63, 12.567], [7.541, 5.536, 7.494], [2.897, 3.779, 6.377], [6.587, 0.726, 11.221], [0.413, 10.182, 5.553], [8.28, 0.438, 8.753], [2.075, 6.702, 12.546], [4.138, 5.215, 8.215], [7.196, 8.347, 5.941], [2.228, 4.626, 10.832], [7.316, 8.833, 12.076], [3.669, 0.367, 10.707], [2.241, 0.384, 11.544], [1.425, 9.182, 9.392], [7.099, 5.724, 12.023], [1.435, 9.415, 7.793], [3.192, 10.084, 5.905], [8.231, 4.339, 5.252], [0.221, 3.055, 10.822], [5.116, 2.912, 7.678], [6.744, 0.899, 8.468], [8.411, 6.846, 9.639], [7.1, 5.345, 5.934], [7.702, 2.66, 6.979], [7.386, 6.855, 8.437], [2.928, 8.623, 9.69], [7.171, 6.848, 5.254], [1.011, 4.168, 9.954], [4.936, 5.751, 9.555], [7.142, 1.546, 12.488], [8.268, 3.811, 10.685], [4.156, 9.698, 9.679], [8.286, 6.553, 12.716], [6.883, 9.679, 10.8], [1.708, 10.411, 6.536], [7.702, 8.119, 7.471], [9.097, 1.572, 5.164], [4.678, 8.409, 15.27], [3.43, 4.434, 13.015], [4.488, 10.1, 8.134], [6.295, 1.896, 7.276], [0.331, 8.066, 9.796], [5.56, 0.668, 17.514], [5.653, 8.899, 5.959], [4.717, 10.113, 6.524], [10.487, 3.394, 6.466], [0.058, 5.46, 9.721], [3.011, 5.539, 11.909], [4.131, 6.212, 10.89], [4.844, 5.93, 23.836], [0.866, 0.347, 15.391], [7.415, 7.532, 19.591], [6.283, 9.433, 22.31], [9.219, 2.011, 17.891], [3.293, 1.875, 14.856], [2.694, 4.162, 18.671], [2.214, 0.732, 19.616], [4.255, 7.987, 19.889], [3.858, 9.975, 19.616], [8.543, 6.05, 18.894], [0.44, 8.58, 17.372], [2.403, 5.932, 23.785], [1.033, 2.432, 22.304], [10.095, 9.432, 23.836], [5.168, 0.683, 22.018], [0.741, 5.986, 20.036], [7.745, 4.308, 19.61], [2.642, 7.662, 18.617], [10.417, 7.682, 22.022], [6.696, 0.76, 15.9], [5.169, 7.681, 22.023], [7.836, 0.88, 19.063], [10.419, 4.183, 22.02], [9.99, 9.299, 15.902], [2.403, 2.433, 23.778], [9.133, 8.773, 19.65], [8.949, 4.181, 23.413], [6.286, 2.432, 22.314], [0.817, 4.099, 19.26], [10.095, 5.932, 23.836], [0.629, 7.872, 19.194], [6.272, 9.372, 20.259], [5.168, 4.181, 22.022], [2.444, 0.68, 21.822], [8.684, 0.564, 16.344], [1.034, 5.933, 22.31], [2.403, 9.436, 23.783], [3.696, 4.18, 23.41], [7.654, 2.435, 23.792], [7.696, 4.178, 21.829], [6.486, 5.818, 20.314], [4.362, 3.991, 19.795], [3.496, 6.032, 17.639], [7.696, 0.687, 21.829], [10.418, 0.728, 18.895], [7.695, 7.682, 21.828], [4.844, 9.431, 23.834], [3.697, 0.68, 23.408], [1.221, 9.457, 20.224], [6.283, 5.931, 22.312], [9.413, 3.261, 19.618], [3.698, 7.68, 23.411], [7.653, 9.435, 23.783], [6.213, 2.794, 20.123], [2.446, 4.184, 21.824], [5.661, 7.606, 18.581], [8.948, 7.681, 23.412], [10.097, 2.431, 23.833], [10.417, 0.681, 22.018], [9.796, 5.412, 16.192], [1.308, 2.448, 20.26], [4.844, 2.429, 23.836], [0.184, 8.32, 14.362], [1.195, 3.537, 14.605], [5.614, 0.743, 19.437], [7.654, 5.933, 23.785], [2.48, 0.993, 17.542], [1.928, 5.563, 16.655], [2.446, 7.682, 21.828], [1.033, 9.432, 22.308], [8.949, 0.682, 23.412], [4.332, 7.13, 16.145], [8.529, 7.894, 16.319], [6.24, 2.616, 15.608], [9.108, 0.016, 19.879], [7.713, 7.506, 13.969], [6.954, 5.43, 15.977], [3.463, 9.542, 15.6], [3.94, 5.961, 19.91], [2.558, 0.597, 15.823], [5.116, 4.496, 17.89], [3.902, 1.973, 19.735], [1.331, 8.138, 13.063], [6.538, 8.956, 13.634], [1.177, 0.027, 10.293], [7.667, 3.41, 17.754], [0.268, 3.324, 17.397], [0.814, 4.397, 16.009], [6.115, 9.266, 15.493], [6.319, 3.916, 16.724], [2.453, 3.048, 13.519], [2.156, 1.753, 12.364], [4.892, 8.277, 13.682], [8.43, 6.274, 15.483]]}, "structure_after_r2SCAN": {"cell_angstrom": [10.5, 10.5, 29.0], "elements": "Si O O O O O O O O O Si O Si O O Si Si Si O O O O Si O O O O O Si O O Si O O O Si Si O O O O O O O O Si O Si O O Si Si Si O Si Si Si Si O O Si O O Si O O O Si O O Si O O O Hf Hf Hf O O Hf Hf O O O O Hf O O O Hf O O Hf O O O Hf O O Hf Hf Hf O Hf O O O O Hf O Hf O O O Hf Hf O O O O Hf O Hf O Hf O O O O Hf O O O O O O O Hf O O O O Hf Hf O O O Al O O O O W O O Al Al O O O Al O Al Al O O W", "tags": "10111111100010110000100100100100111111000100100010111111100011001100011121121111111122221112121212122121122122222111212221212212122211211121122211111111111111111111111", "positions_angstrom": [[6.954, 4.23, 11.407], [1.604, 3.578, 8.574], [9.105, 1.574, 9.534], [6.622, 2.992, 12.46], [9.394, 5.44, 13.837], [8.129, 9.654, 9.712], [7.249, 0.461, 13.817], [5.916, 4.554, 10.206], [5.565, 9.076, 10.311], [5.848, 6.997, 8.936], [1.526, 3.075, 7.04], [8.261, 9.441, 5.309], [9.305, 2.518, 10.803], [1.726, 1.472, 6.975], [9.758, 6.874, 11.764], [9.945, 6.828, 10.14], [8.939, 3.014, 5.955], [4.393, 4.19, 6.982], [9.164, 0.213, 7.432], [5.529, 4.785, 5.924], [8.924, 1.754, 12.199], [5.599, 0.946, 6.138], [9.341, 0.075, 5.815], [2.358, 9.633, 12.574], [7.541, 5.536, 7.494], [2.897, 3.779, 6.377], [6.684, 0.664, 11.321], [0.413, 10.182, 5.553], [8.28, 0.438, 8.753], [2.442, 6.631, 12.763], [4.138, 5.215, 8.215], [7.196, 8.347, 5.941], [2.168, 4.754, 10.893], [7.507, 8.764, 12.058], [3.784, 0.425, 10.631], [2.418, 0.397, 11.54], [1.481, 9.192, 9.398], [7.302, 5.623, 12.214], [1.435, 9.415, 7.793], [3.192, 10.084, 5.905], [8.231, 4.339, 5.252], [0.292, 3.078, 10.801], [5.116, 2.912, 7.678], [6.744, 0.899, 8.468], [8.424, 6.861, 9.634], [7.1, 5.345, 5.934], [7.702, 2.66, 6.979], [7.386, 6.855, 8.437], [2.986, 8.636, 9.699], [7.171, 6.848, 5.254], [1.041, 4.215, 9.936], [4.982, 5.736, 9.534], [7.338, 1.509, 12.518], [8.319, 3.795, 10.664], [4.236, 9.69, 9.675], [8.588, 6.412, 12.772], [6.965, 9.63, 10.842], [1.708, 10.411, 6.536], [7.702, 8.119, 7.471], [9.097, 1.572, 5.164], [5.373, 8.363, 15.474], [3.859, 4.32, 12.759], [4.488, 10.1, 8.134], [6.295, 1.896, 7.276], [0.375, 8.074, 9.757], [6.573, 0.706, 17.593], [5.653, 8.899, 5.959], [4.717, 10.113, 6.524], [10.487, 3.394, 6.466], [0.072, 5.463, 9.58], [3.198, 5.501, 11.882], [4.164, 6.265, 10.812], [6.149, 5.948, 23.864], [1.653, 0.334, 15.623], [8.573, 7.582, 19.607], [7.588, 9.451, 22.337], [10.237, 1.952, 17.92], [3.956, 1.791, 14.716], [3.867, 4.059, 18.783], [3.367, 0.766, 19.654], [5.332, 8.001, 19.948], [5.02, 9.982, 19.652], [9.822, 6.118, 19.005], [1.344, 8.483, 17.463], [3.707, 5.95, 23.812], [2.337, 2.45, 22.332], [11.4, 9.45, 23.864], [6.473, 0.701, 22.046], [1.97, 5.964, 20.117], [8.947, 4.357, 19.626], [3.715, 7.681, 18.714], [11.722, 7.7, 22.049], [7.55, 0.719, 15.909], [6.474, 7.699, 22.05], [8.875, 0.916, 19.132], [11.723, 4.201, 22.048], [10.777, 9.269, 16.098], [3.707, 2.45, 23.805], [10.261, 8.844, 19.766], [10.254, 4.198, 23.441], [7.591, 2.45, 22.342], [1.93, 4.136, 19.168], [11.4, 5.949, 23.863], [1.679, 7.854, 19.29], [7.542, 9.431, 20.312], [6.473, 4.198, 22.049], [3.749, 0.697, 21.85], [9.526, 0.528, 16.411], [2.338, 5.951, 22.338], [3.707, 9.453, 23.81], [5.001, 4.197, 23.438], [8.958, 2.452, 23.82], [9.001, 4.195, 21.857], [7.678, 5.852, 20.336], [5.534, 3.963, 19.918], [4.404, 5.932, 17.869], [9.001, 0.705, 21.857], [11.423, 0.736, 18.979], [9.0, 7.699, 21.856], [6.148, 9.449, 23.861], [5.001, 0.698, 23.435], [2.416, 9.466, 20.251], [7.588, 5.948, 22.339], [10.563, 3.276, 19.654], [5.002, 7.698, 23.439], [8.958, 9.453, 23.81], [7.408, 2.818, 20.188], [3.751, 4.201, 21.851], [6.784, 7.671, 18.684], [10.252, 7.699, 23.44], [11.402, 2.448, 23.861], [11.722, 0.699, 22.046], [10.642, 5.523, 16.093], [2.468, 2.474, 20.268], [6.149, 2.447, 23.864], [0.725, 8.272, 14.489], [2.018, 3.676, 14.731], [6.755, 0.755, 19.503], [8.958, 5.951, 23.812], [3.5, 1.162, 17.583], [2.546, 5.497, 17.264], [3.75, 7.699, 21.855], [2.338, 9.45, 22.336], [10.254, 0.699, 23.44], [5.096, 7.039, 16.308], [9.253, 7.946, 16.41], [7.232, 2.615, 15.688], [10.118, 0.085, 20.029], [8.253, 7.499, 14.007], [7.84, 5.477, 16.154], [4.2, 9.528, 15.854], [5.054, 5.958, 19.926], [3.367, 0.628, 15.902], [6.196, 4.463, 18.019], [5.074, 1.967, 19.838], [1.836, 8.141, 13.168], [7.041, 8.942, 13.713], [1.274, 0.002, 10.374], [8.763, 3.452, 17.798], [1.229, 3.246, 17.385], [1.613, 4.479, 16.149], [6.811, 9.214, 15.612], [7.35, 3.886, 16.834], [2.966, 2.988, 13.469], [2.354, 1.752, 12.394], [5.409, 8.258, 13.879], [9.207, 6.35, 15.479]]}, "run_times": ["melt and quench of 2 cells with the learned potential PET-MAD, 64 runs (167 atoms): 2,477 to 5,431 s each on 4 vCPUs (AMD EPYC, Intel Xeon).", "r²SCAN relaxation, 128 runs (167 atoms): 90 to 1,024 s each on 16 vCPUs (AMD EPYC, Intel Xeon).", "HSE06 single point, 4 runs (167 atoms): 403 to 511 s each on 16 vCPUs (AMD EPYC)."]}